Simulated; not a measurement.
{"formula": "Ca10Ge6F", "space_group": "I-42m", "property": "relaxed structure and formation energy", "method": {"name": "r²SCAN", "program": "dft", "known_error": "On alloys and other crystals with few anions or none in our tests, it missed measured formation enthalpies by 0.05 eV per atom and volumes by 1.5% on average. Its competing phases and elements may have used any of our builds. Put on one zero, their energies agreed within 0.13 meV per atom in nine of ten, but about one magnetic run in fifty ended in another state."}, "notes": ["A learned potential took the relaxation's first steps, and DFT finished it. No distortion of lower symmetry was looked for, except any that an order of spins or orbitals brings, so the crystal may be unstable against one.", "The hull is built from a list of measured and predicted phases of these elements, in the same method. Most of those were relaxed by a learned potential and then loosely by DFT, which in a few left the potential's cell as it was.", "The states at the Fermi level are averaged over about 0.1 eV.", "A label such as Ca1 counts that element's sites, in the structure's order.", "The formation energy is relative to fcc Ca, diamond Ge and F₂ molecules.", "Our list of phases has no other structure of this formula, so none was compared.", "The relaxed crystal is itself among the listed phases, one from the Materials Project."], "caution": "Some of these results are doubtful; see the notes after them.", "structure": {"cell": {"a": 7.721, "c": 14.531}, "sites": [["Ca", "4d", 0, 0.5, 0.25], ["Ca", "8i", 0.1665, 0.1665, 0.1017], ["Ca", "8i", 0.1791, 0.1791, 0.3896], ["Ge", "4c", 0, 0.5, 0], ["Ge", "8i", 0.1172, 0.1172, 0.7466], ["F", "2a", 0, 0, 0]], "relaxed_in": "r²SCAN", "before_relaxation": {"source": "a calculated one from the Materials Project", "space_group": "I-42m", "cell": {"a": 7.726, "c": 14.765}, "sites": [["Ca", "4d", 0, 0.5, 0.25], ["Ca", "8i", 0.1664, 0.1664, 0.1014], ["Ca", "8i", 0.1751, 0.1751, 0.3924], ["Ge", "4c", 0, 0.5, 0], ["Ge", "8i", 0.1185, 0.1185, 0.7481], ["F", "2a", 0, 0, 0]]}}, "values": {"formation_energy_eV_per_atom": -1.044, "energy_above_hull_meV_per_atom": 3, "cohesive_energy_eV_per_atom": 3.69, "band_gap_eV": 0.0, "states_at_fermi_level_per_eV_per_atom": 0.7, "unenhanced_sommerfeld_coefficient_mJ_per_K2_per_mol_of_atoms": 1.66, "density_g_per_cm3": 3.28, "volume_Å3_per_atom": 25.48, "magnetic_order": "ferromagnetic", "kind_of_order_is_decided_in_this_method": false, "net_moment_μB_per_formula_unit": 0.7, "dimensions_of_bonding": 3, "is_polar": false, "nearest_neighbours_Å": {"Ca–F": 2.34, "Ge–Ge": 2.56, "Ca–Ge": 3.04}, "neighbours": {"Ca1": "6 Ge (4 at 3.09 and 2 at 3.63 Å) and 8 Ca (4 at 3.49 and 4 at 3.60 Å)", "Ca2": "1 F at 2.34 Å, 5 Ge (2 at 3.13, 1 at 3.16 and 2 at 3.24 Å) and 4 Ca (1 at 3.51, 2 at 3.60 and 1 at 3.64 Å)", "Ca3": "5 Ge (1 at 3.04, 2 at 3.06 and 2 at 3.26 Å) and 6 Ca at 3.49 to 3.95 Å", "Ge1": "10 Ca (4 at 3.24, 4 at 3.26 and 2 at 3.63 Å)", "Ge2": "1 Ge at 2.56 Å and 8 Ca at 3.04 to 3.16 Å", "F": "4 Ca at 2.34 Å [FCa₄ tetrahedron, angles 102 to 113°]"}, "lowest_mixture_of_other_formulas": [{"formula": "Ca5Ge3F", "space_group": "I4/mcm", "share_of_atoms": 0.529, "formation_energy_eV_per_atom": -1.326, "structure_is_from": "Alexandria"}, {"formula": "Ca2Ge", "space_group": "Pnma", "share_of_atoms": 0.353, "formation_energy_eV_per_atom": -0.723, "structure_is_from": "the Materials Project"}, {"formula": "CaGe", "space_group": "Cmcm", "share_of_atoms": 0.118, "formation_energy_eV_per_atom": -0.757, "structure_is_from": "the Materials Project"}], "energy_above_that_mixture_meV_per_atom": 3}, "notes_on_the_results": {"notes": ["The magnetic order is undecided, since no order with opposed spins was tried. DFT often gives a metal weak moments that the real one lacks, so this one's may not be real."]}, "run_times": {"relaxation_and_ground_state": ["The learned potential PET-MAD, first guess at the structure, which DFT may not use (17 atoms): 11 s on 4 vCPUs (Intel Xeon).", "r²SCAN single point, 3 runs (17 atoms): from 24 s (5×5×5 k-mesh, light settings) to 44 s (200 k-points) on 4 vCPUs (AMD EPYC), summing to 97 s.", "r²SCAN single point, 3 runs (17 atoms, spin-polarised): from 11 s (5×5×5 k-mesh, light settings) to 35 s (200 k-points) on 16 vCPUs (AMD EPYC), summing to 62 s.", "r²SCAN relaxation (17 atoms, 5×5×5 k-mesh, spin-polarised, 4 steps): 32 s on 16 vCPUs (AMD EPYC).", "r²SCAN single point with band energies (17 atoms, 200 k-points, bands at 70 k-points, spin-polarised): 46 s on 16 vCPUs (AMD EPYC).", "Together these used 45 vCPU-minutes."]}}